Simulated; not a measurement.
{"formula": "Ac2MgRuO6", "space_group": "Fm-3m", "property": "magnetic ordering temperature, exchange couplings and magnons", "method": {"name": "r²SCAN fit to collinear orders' energies, with a classical Monte Carlo", "program": "The DFT code and UppASD 6.0.2", "known_error": "On insulators in our tests, it came within a quarter of the measured ordering temperature for 8 of 17, and was mostly too high."}, "notes": ["The couplings are from the energies of collinear orders, with the relaxed crystal held. 10 runs were made, in cells of up to 40 atoms. The k-meshes have 36 to 108 points. The order's distortion, which is averaged out of the structure, is left out of these runs too. It lowers the calculated order, so the model can understate that order's stability and its ordering temperature.", "The Curie–Weiss temperature is much rougher than an ordering temperature, and can have the wrong sign where couplings compete.", "With the same couplings, quantum spins S would have mean-field and Curie–Weiss temperatures (S + 1)/S times as large as these classical ones.", "The values leave out spin–orbit coupling.", "The remaining notes are on the crystal's structure and ground state.", "The magnetic orders were compared without spin–orbit coupling, which is strong on Ru, and can change which is lowest.", "r²SCAN can choose the wrong magnetic order, or give one to a crystal that really has none."], "caution": "Some of these results are doubtful; see the notes after them.", "structure": {"cell": {"a": 7.978}, "sites": [["Mg", "4a", 0, 0, 0], ["Ac", "8c", 0.25, 0.25, 0.25], ["Ru", "4b", 0.5, 0.5, 0.5], ["O", "24e", 0.2522, 0, 0]], "relaxed_in": "r²SCAN", "starting_structure": "a calculated one from the Alexandria database"}, "values": {"curie_temperature_K": null}, "ground_state": {"method": "r²SCAN", "program": "dft", "energy_above_hull_meV_per_atom": 0, "magnetic_order": "ferromagnetic"}, "notes_on_the_results": {"notes": ["The fit is too poor for any of the figures below to be given as a value. Such a misfit comes from couplings of more than two spins, from orbitals that are filled differently in different orders, or from longer couplings than could be fitted.", "They are fitted to E = −Σ J e·e over pairs of unit vectors, so a positive J favours parallel spins. There are 2 couplings, out to 8.0 Å, which take in those of longer bonds. Of the couplings, 1 is too small to tell from none, and taken as none. The fit misses the energies by 11 meV per spin, where those energies span 51 meV per spin. The spins are Ru 2.0 μB, by the orders' net moments.", "The chief couplings in meV, each with the first atom's number of such neighbours: Ru–Ru +4.78 (12 at 5.64 Å).", "All of one atom's couplings add up to: Ru +57.3 meV.", "In the model this order is stable against every small turn, so no spiral, canting or other order lies lower.", "In a classical Monte Carlo (UppASD) it orders at 177 K, against 222 K in mean field. The Curie–Weiss temperature is +222 K for these classical spins.", "Magnons, by UppASD's linear spin-wave theory without anisotropy: their band is 76 meV wide, and the stiffness D of ħω = Dq² is 304 meV Å². That is an exchange stiffness A of 1.9 pJ/m.", "The remaining notes are on the crystal's structure and ground state.", "A distortion to a lower symmetry strains the crystal by up to 1.1% and shifts atoms by up to 0.02 Å, which is averaged out in the structure that is given.", "Without a U, the gap in r²SCAN of a compound with moments on an open d shell can be several times too narrow."]}, "run_times": {"this_property": ["r²SCAN single point, 4 runs (20 atoms, spin-polarised): from 45 s (108 k-points) to 73 s (72 k-points) on 4 vCPUs (Intel Xeon), summing to 4.0 min.", "r²SCAN single point, 6 runs (40 atoms, 36 k-points, spin-polarised): 35 s to 1.8 min each on 16 vCPUs, summing to 6.3 min.", "UppASD, classical Heisenberg Monte Carlo temperature scan with the model's ground state and spin waves (1 spin and 6 couplings per cell, supercells of some thousands of spins): 17 s on 16 vCPUs (AMD EPYC).", "Together these used 2.0 vCPU-hours."]}}